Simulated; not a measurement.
{"title": "On α-AlF₃(01-12) at its sixfold site, one Al atom takes 2 PEt₃", "sort": "ligand addition", "process": "A model of a step in thermal atomic layer etching. Materials and reagents are varied systematically, so this pair needn't be a known or workable etch.", "surface": "α-AlF₃(01-12) at its sixfold site. The reacting atom is one of the top Al atoms, chosen for its bonds to F. It starts with 6 F as neighbours, of which 1 F is terminal.", "notation": "Each energy is that of its equation's right side less the left, so it's negative where energy is released. What isn't in square brackets is a gas. PEt₃ is triethylphosphine.", "series": [{"series": "On fluorides and fluorinated surfaces, a metal atom takes 2 PEt₃", "what_changes": "the surface", "here": "α-AlF₃(01-12) at its sixfold site"}, {"series": "On surfaces of AlF₃, a metal atom takes 2 PEt₃", "what_changes": "the face or the site", "here": "α-AlF₃(01-12) at its sixfold site"}, {"series": "On α-AlF₃(01-12) at its sixfold site, one Al atom takes 2 of a neutral base", "what_changes": "the ligand", "here": "PEt₃"}, {"series": "On α-AlF₃(01-12) at its sixfold site, one Al atom takes one PEt₃ after another", "what_changes": "their number", "here": 2}], "method": {"slab": "The slab was cut from the crystal, at r²SCAN+rVV10's lattice, as a stoichiometric and nonpolar one whose ending the learned potential PET-MAD chose. Both its sides were relaxed in r²SCAN+rVV10 before its lowest atoms were held. For this record DFT relaxed all but the 56 held atoms of the slab's 192 (Al₄₈F₁₄₄), in a periodic cell of 13.87 by 13.87 Å at 88° (1.92 nm²) that is 30 Å high.", "dft": "Plane-wave PAW DFT in our DFT code, with a cutoff of 570 eV (around which the plane waves fade out), the Γ point alone, Gaussian smearing of 0.02 eV and a dipole correction. Each gas is one molecule in a box, at the same cutoff. Structures were converged on r²SCAN+rVV10's own forces, to 0.03 eV/Å unless a doubt says otherwise, by our optimiser, in which a learned potential only chooses the next point. Each energy is then a single point with a search for lower electronic states, magnetic ones included. The values in HSE06-D3(BJ), rev-vdW-DF2, RPBE and ωB97M-V are such single points on r²SCAN+rVV10's structures, and not those methods' own minima or saddles. RPBE has no dispersion term, so can put a state that dispersion binds, as it does a large adsorbed molecule, far too high.", "search": "Each changed surface was searched with the potential PET-MAD-S 1.6, learned from r²SCAN without spin, with D3(BJ) added, in 192 to 480 relaxations from random starts, short hot dynamics, ligands placed anew and hops of anions. Only forms in which every ligand is whole and bonded to the reacting atom, and no other metal atom has moved by over 1.6 Å, were counted. Those counts include a deeper search, from new starts and with more moves of anions, for the surface without its Al atom and 3 F. For the surface without its Al atom and 3 F, with its other metal atoms free to change sites, DFT also relaxed a form that was found from another start. The vacancy was also searched without the limit on moves. More starts were then made from these states' forms and their relatives' (with other ligands, or more or fewer, on this slab or a like one), and most were first relaxed and ranked with a second learned potential. Such a start led DFT to the given form of [the surface without its Al atom and 3 F, with its other metal atoms free to change sites]. This record's counts and times leave out that ranking, and the starts that weren't kept. Molecules' shapes and spins were searched with the learned potential OrbMol-v2. DFT relaxed the lowest one or few of each, and its own lowest is given. A lower form may exist.", "crystal": "The bulk crystal is AlF₃ in the space group R-3c, relaxed in r²SCAN+rVV10, with a 5×5×5 mesh of k-points."}, "known_errors": ["This sort of step hasn't been checked against measurements on surfaces.", "A search with twice the effort and another seed led DFT to a form of one of the changed surfaces over 0.1 eV lower in 11 of 46 repeated cases (by up to 1.33 eV). Those repeats were made without any deeper search. On halides, slabs with 1.5 to 2.1 times the atoms changed 12 cases' energies by 0.076 eV on average (2.1% of their mean size), and by at most 0.22. VASP, on the same structures and where it found the same total moments, changed 26 cases' energies by 0.035 eV on average (1.3% of their mean size), and by at most 0.18. A finer k-mesh changed 24 cases' energies by 0.007 eV on average (0.2% of their mean size), and by at most 0.08.", "With two or more ligands on the atom, one search alone can miss a far lower form. ", "Molecules and crystals passed our check of the changes between like cases, against measured or tabulated enthalpies, which include the vibrations that these energies lack. r²SCAN+rVV10's mean errors, with their shares of the enthalpies' mean size, were 0.17 eV (5%) for 19 sublimations of halides, 0.10 eV (9%) for 13 gaseous dimers and adducts, 0.31 eV (33%) for 9 gas reactions that each exchange two to four F for Cl (half of it from InF₃ alone) and 0.33 eV (35%) for 4 reactions that form gaseous acetylacetonates. In the first two groups its values mostly lie above the enthalpies. On r²SCAN+rVV10's structures the four shares were 4, 8, 50 and 52% in HSE06-D3(BJ); 11, 10, 39 and 46% in rev-vdW-DF2; 43, 42, 41 and 53% in RPBE; 4, 5, 35 and 24% in ωB97M-V.", "Energies are electronic ones, extrapolated to no smearing, with no zero-point, thermal or entropy terms and no spin–orbit coupling. They hold for this slab and coverage, and the slab's size wasn't varied for this case.", "These are differences between minima. No barrier was calculated, nor any decomposition of the ligands, and each gas is the one written molecule, though some would condense or form larger ones."], "values": [{"quantity": "energy for the atom to leave as its plain halide", "definition": "[the starting surface] → [the surface without its Al atom and 3 F] + AlF₃", "eV": {"r²SCAN+rVV10": 5.76, "HSE06-D3(BJ)": 5.3, "rev-vdW-DF2": 4.82, "RPBE": 3.32, "ωB97M-V": 5.52}, "agreement": "The 4 methods with dispersion agree on the sign, and span 0.94 eV, or 16% of r²SCAN+rVV10's value. RPBE, without dispersion, has the same sign as r²SCAN+rVV10."}, {"quantity": "energy of the whole removal from this site", "definition": "[the starting surface] + 2 PEt₃ → [the surface without its Al atom and 3 F] + AlF₃(PEt₃)₂", "eV": {"r²SCAN+rVV10": 3.29, "HSE06-D3(BJ)": 2.88, "rev-vdW-DF2": 2.63, "RPBE": 1.77, "ωB97M-V": 3.25}, "agreement": "The 4 methods with dispersion agree on the sign, and span 0.66 eV, or 20% of r²SCAN+rVV10's value. RPBE, without dispersion, has the same sign as r²SCAN+rVV10."}, {"quantity": "energy of the vacancy's healing", "definition": "[the surface without its Al atom and 3 F] → [the surface without its Al atom and 3 F, with its other metal atoms free to change sites]", "eV": {"r²SCAN+rVV10": -0.78, "HSE06-D3(BJ)": -0.61, "rev-vdW-DF2": -0.77, "RPBE": -0.86, "ωB97M-V": -0.8}, "agreement": "The 4 methods with dispersion agree on the sign, and span 0.19 eV, or 24% of r²SCAN+rVV10's value. RPBE, without dispersion, has the same sign as r²SCAN+rVV10."}, {"quantity": "energy of the whole removal from the bulk crystal", "definition": "[one Al atom's share of the bulk crystal] + 2 PEt₃ → AlF₃(PEt₃)₂", "eV": {"r²SCAN+rVV10": 0.96, "HSE06-D3(BJ)": 0.71, "rev-vdW-DF2": 0.65, "RPBE": 0.27, "ωB97M-V": 0.98}, "agreement": "The 4 methods with dispersion agree on the sign, and span 0.33 eV, or 34% of r²SCAN+rVV10's value. RPBE, without dispersion, has the same sign as r²SCAN+rVV10."}], "notes": ["In 144 relaxations, from the site as it was prepared, the potential found no minimum for the Al atom with 2 PEt₃ on it, or for a state on the way to it. Most often a ligand was no longer bonded to the reacting atom. So the values that need it aren't given.", "In the search for the surface with 1 PEt₃ on its Al atom, the learned potential met a form 0.27 eV below its own lowest, in which a ligand was no longer bonded to the reacting atom, and which DFT didn't calculate. That form was passed over, so the state may be metastable.", "With 1 PEt₃, 1 of the surface's own F has gone to a new site, and that state's energy includes this, on which the methods can differ much.", "The energies of leaving and removal are to the vacancy at the atom's own site. Adding the energy of healing gives them once its neighbours have moved."], "states": {"about": "All of these are r²SCAN+rVV10's, unless a key names another method. An atom's number is its place in the cell, and a bonded neighbour is any atom within about 1.3 times the sum of the covalent radii. A slab's gap and edges are those of the whole thin slab at its k-points, surface states and underside included, so they aren't the material's own. Where a molecule has no bound empty level, its LUMO is a state of its box. The dipole is the whole cell's, and is positive where its positive end is on top. Numbers differ from state to state. Positions are those of the reacting atom, its ligands and their bonded neighbours, or of the atoms around a vacancy, with the vacuum along +z.", "each": [{"state": "the starting surface", "formula": "Al₄₈F₁₄₄", "bonded_neighbours_Å": {"Al18": "F178 1.66, F65 1.84, F117 1.84, F105 1.85, F104 1.86, F61 1.90"}, "bonds_that_tie_it_to_the_surface_Å": {"Al18": [1.84, 1.84, 1.85, 1.86, 1.9]}, "bader_charges_e": {"Al18": 2.66}, "gap_eV": {"r²SCAN+rVV10": 6.76, "HSE06-D3(BJ)": 8.2}, "band_edges_from_the_vacuum_eV": {"r²SCAN+rVV10": {"highest_filled": -10.18, "lowest_empty": -3.42}, "HSE06-D3(BJ)": {"highest_filled": -11.37, "lowest_empty": -3.17}}, "dipole_e_Å": 0.0, "positions_Å": "Al18 10.82 0.39 14.92; F61 11.07 0.01 13.07; F65 12.62 0.09 15.10; F104 11.20 2.14 14.41; F105 9.06 0.62 14.42; F117 10.52 -1.41 15.13; F178 10.53 0.81 16.50"}, {"state": "the surface with 1 PEt₃ on its Al atom", "formula": "Al₄₈PC₆H₁₅F₁₄₄", "other_starts_relaxed_by_dft_lie_higher_by_eV": [0.0, 0.18], "bonded_neighbours_Å": {"Al18": "F104 1.77, F105 1.84, F65 1.84, F117 1.84, F61 1.87, P193 2.46"}, "bonds_that_tie_it_to_the_surface_Å": {"Al18": [1.77, 1.84, 1.84, 1.84, 1.87]}, "ligands'_bonds_to_metal_atoms_Å": ["PEt₃: P193–Al18 2.46"], "rise_from_its_starting_place_Å": -0.05, "bader_charges_e": {"Al18": 2.6, "P193": 1.41, "sum over the ligands": 0.18}, "gap_eV": {"r²SCAN+rVV10": 5.58, "HSE06-D3(BJ)": 6.42}, "dipole_e_Å": 1.32}, {"state": "PEt₃", "formula": "PC₆H₁₅", "other_starts_relaxed_by_dft_lie_higher_by_eV": [0.1], "bader_charges_e": {"P1": 1.51}}, {"state": "the surface without its Al atom and 3 F", "formula": "Al₄₇F₁₄₁", "other_starts_relaxed_by_dft_lie_higher_by_eV": [0.15, 0.2, 0.44], "bonded_neighbours_Å": {"F102": "Al17 1.64", "F60": "Al3 1.68", "F101": "Al16 1.64", "F114": "Al28 1.64", "F64": "Al46 1.64", "Al28": "F114 1.64, F96 1.77, F78 1.77, F134 1.78, F180 1.89", "Al16": "F101 1.64, F174 1.75, F99 1.76, F98 1.80, F100 1.91", "Al35": "F90 1.72, F100 1.73, F103 1.73, F145 1.81, F176 1.81"}, "gap_eV": {"r²SCAN+rVV10": 6.41, "HSE06-D3(BJ)": 7.8}, "dipole_e_Å": 0.45, "positions_Å": "Al16 10.98 3.91 14.67; Al28 10.68 -3.07 14.68; Al35 7.49 3.81 14.68; F60 11.13 -0.07 12.99; F64 13.54 -0.17 16.00; F101 11.34 2.49 15.40; F102 8.86 0.47 15.27; F114 10.93 -2.30 16.10"}, {"state": "AlF₃(PEt₃)₂", "formula": "AlP₂C₁₂H₃₀F₃", "other_starts_relaxed_by_dft_lie_higher_by_eV": [0.08], "bonded_neighbours_Å": {"Al1": "F4 1.70, F3 1.70, F2 1.70, P27 2.51, P5 2.52"}, "bader_charges_e": {"Al1": 2.56, "F2": -0.9, "F3": -0.9, "F4": -0.9, "P5": 1.52, "P27": 1.53}, "homo_lumo_gap_eV": {"r²SCAN+rVV10": 5.54, "HSE06-D3(BJ)": 5.86}, "positions_Å": "Al1 10.13 10.79 9.77; F2 10.65 10.24 8.25; F3 8.77 11.80 9.87; F4 10.97 10.32 11.16; P5 11.61 12.80 9.45; C6 11.19 14.28 10.45; C7 10.62 13.94 11.83; C8 11.57 13.41 7.72; C9 10.15 13.56 7.18; C10 13.40 12.53 9.72; C11 13.76 12.24 11.17; H12 12.08 14.92 10.53; H13 10.45 14.85 9.88; H14 11.31 13.33 12.41; H15 9.70 13.37 11.72; H16 10.40 14.84 12.39; H17 12.12 14.35 7.66; H18 12.11 12.66 7.13; H19 10.16 13.94 6.16; H20 9.56 14.25 7.78; H21 9.63 12.60 7.18; H22 13.95 13.40 9.34; H23 13.67 11.68 9.09; H24 14.82 11.98 11.26; H25 13.17 11.42 11.57; H26 13.58 13.12 11.80; P27 8.66 8.76 9.94; C28 9.42 7.30 9.16; C29 10.73 6.91 9.83; C30 8.26 8.24 11.65; C31 7.49 6.93 11.81; C32 7.03 8.93 9.11; C33 7.17 9.51 7.70; H34 9.61 7.59 8.12; H35 8.71 6.46 9.14; H36 11.22 6.09 9.29; H37 11.42 7.75 9.86; H38 10.58 6.58 10.86; H39 9.21 8.21 12.19; H40 7.70 9.08 12.09; H41 6.52 6.97 11.30; H42 7.29 6.73 12.86; H43 8.05 6.09 11.41; H44 6.52 7.96 9.09; H45 6.44 9.60 9.73; H46 7.64 10.49 7.74; H47 7.78 8.87 7.06; H48 6.19 9.61 7.24"}, {"state": "AlF₃", "formula": "AlF₃", "bonded_neighbours_Å": {"Al1": "F4 1.63, F3 1.63, F2 1.63"}, "bader_charges_e": {"Al1": 2.6, "F4": -0.87}}, {"state": "the surface without its Al atom and 3 F, with its other metal atoms free to change sites", "formula": "Al₄₇F₁₄₁", "other_starts_relaxed_by_dft_lie_higher_by_eV": [0.31, 0.48, 0.61, 0.78, 0.84], "bonded_neighbours_Å": {"F64": "Al46 1.63", "Al46": "F64 1.63, F144 1.77, F167 1.80, F103 1.81, F60 1.89", "F103": "Al16 1.78, Al46 1.81", "F60": "Al3 1.78, Al46 1.89", "F115": "Al28 1.64", "Al47": "F173 1.66, F157 1.76, F78 1.77, F164 1.79, F169 1.84", "Al17": "F149 1.77, F105 1.78, F104 1.82, F143 1.90, F136 1.93, F150 1.97", "Al34": "F177 1.63, F175 1.81, F162 1.82, F180 1.83, F149 1.84"}, "gap_eV": {"r²SCAN+rVV10": 6.68, "HSE06-D3(BJ)": 8.1}, "dipole_e_Å": 0.27}]}, "run_times": ["r²SCAN+rVV10 relaxation in our DFT code, with the learned potential PET-MAD choosing the steps, 14 runs (188 to 214 atoms): 61 to 473 s each on 16 vCPUs (AMD EPYC, AMD EPYC 9755, Intel Xeon).", "r²SCAN+rVV10 single point in our DFT code, with a search for lower electronic states, 14 runs (188 to 214 atoms): 74 to 232 s each on 16 vCPUs (AMD EPYC, AMD EPYC 9755, Intel Xeon 6975P-C).", "search for low forms with the learned potential PET-MAD and D3(BJ), 6 runs (188 to 214 atoms): 3,059 to 5,615 s each on 16 vCPUs (AMD EPYC).", "search for low forms with the learned potential PET-MAD and D3(BJ) (192 atoms): 3,108 s on 32 vCPUs (Intel Xeon).", "rev-vdW-DF2 single point in our DFT code, with a search for lower electronic states, 4 runs (188 to 214 atoms): 55 to 153 s each on 16 vCPUs (AMD EPYC, AMD EPYC 9755, Intel Xeon 6975P-C).", "RPBE single point in our DFT code, with a search for lower electronic states, 4 runs (188 to 214 atoms): 40 to 156 s each on 16 vCPUs (AMD EPYC, AMD EPYC 9755, Intel Xeon 6975P-C).", "HSE06-D3(BJ) single point in our DFT code, with a search for lower electronic states (192 atoms): 16 s on one H200.", "ωB97M-V single point in our DFT code, with a search for lower electronic states (192 atoms): 45 s on one H200.", "HSE06-D3(BJ) single point in our DFT code, with a search for lower electronic states (214 atoms): 823 s on 16 vCPUs (Intel Xeon 6975P-C).", "a run of our DFT code that needed more memory (214 atoms): 2,007 s on 16 vCPUs (Intel Xeon).", "ωB97M-V single point in our DFT code, with a search for lower electronic states, 3 runs (188 to 214 atoms): 45 to 52 s each on one H100.", "search for a molecule's low forms with the learned potential OrbMol-v2, 3 runs (4 to 48 atoms): 21 to 375 s each on 8 vCPUs (AMD EPYC, Intel Xeon).", "r²SCAN+rVV10 relaxation of a molecule in our DFT code, with the learned potential OrbMol-v2 choosing the steps, 5 runs (4 to 48 atoms): 13 to 121 s each on 16 vCPUs (AMD EPYC).", "r²SCAN+rVV10 single point of a molecule in our DFT code, with a search for lower electronic states, 3 runs (4 to 22 atoms): 29 to 63 s each on 8 vCPUs (AMD EPYC).", "rev-vdW-DF2 single point of a molecule in our DFT code, with a search for lower electronic states, 2 runs (4 to 22 atoms): 18 to 40 s each on 8 vCPUs (AMD EPYC).", "RPBE single point of a molecule in our DFT code, with a search for lower electronic states, 2 runs (4 to 22 atoms): 10 to 18 s each on 8 vCPUs (AMD EPYC).", "HSE06-D3(BJ) single point of a molecule in our DFT code, with a search for lower electronic states (22 atoms): 15 s on one H200.", "ωB97M-V single point of a molecule in our DFT code, with a search for lower electronic states (22 atoms): 21 s on one H200.", "HSE06-D3(BJ) single point in our DFT code, with a search for lower electronic states, 2 runs (188 atoms): 20 to 25 s each on one H100.", "r²SCAN+rVV10 single point of a molecule in our DFT code, with a search for lower electronic states, 2 runs (48 atoms): 52 to 158 s each on 16 vCPUs (AMD EPYC, Intel Xeon).", "rev-vdW-DF2 single point of a molecule in our DFT code, with a search for lower electronic states (48 atoms): 64 s on 16 vCPUs (AMD EPYC).", "RPBE single point of a molecule in our DFT code, with a search for lower electronic states (48 atoms): 69 s on 16 vCPUs (Intel Xeon).", "HSE06-D3(BJ) single point of a molecule in our DFT code, with a search for lower electronic states (48 atoms): 15 s on one H100.", "ωB97M-V single point of a molecule in our DFT code, with a search for lower electronic states (48 atoms): 28 s on one H100.", "HSE06-D3(BJ) single point of a molecule in our DFT code, with a search for lower electronic states (4 atoms): 20 s on 8 vCPUs (AMD EPYC).", "ωB97M-V single point of a molecule in our DFT code, with a search for lower electronic states (4 atoms): 63 s on 8 vCPUs (AMD EPYC).", "r²SCAN+rVV10 single point of the bulk crystal in our DFT code, with a search for lower electronic states (8 atoms): 4 s on 16 vCPUs (AMD EPYC).", "rev-vdW-DF2 single point of the bulk crystal in our DFT code, with a search for lower electronic states (8 atoms): 4 s on 16 vCPUs (AMD EPYC).", "RPBE single point of the bulk crystal in our DFT code, with a search for lower electronic states (8 atoms): 3 s on 16 vCPUs (AMD EPYC).", "HSE06-D3(BJ) single point of the bulk crystal in our DFT code, with a search for lower electronic states (8 atoms): 42 s on 16 vCPUs (AMD EPYC).", "ωB97M-V single point of the bulk crystal in our DFT code, with a search for lower electronic states (8 atoms): 23 s on one H200."]}